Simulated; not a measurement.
{"property": "capture of carriers at a defect's level", "host": "wurtzite BeO", "formula": "BeO", "space_group": "P6_3mc", "defect": "F on a site of O", "symbol": "F_O", "level": "(0/-1)", "series": ["Capture at the levels of F_O in wurtzite BeO", "Capture at the (0/-1) level of F_O in wurtzite BeO, alone and with a neighbouring defect", "Capture at the (0/-1) level of defects on a site of O in wurtzite BeO", "Capture at the (0/-1) level of F on an anion's site, in several hosts"], "method": "Every value is calculated by DFT, and not measured, in our plane-wave PAW DFT code. Each is under its method's name: the screened hybrid HSE06; DD-r²SCAN, which is r²SCAN with a share of 1/ε∞ = 0.338 of unscreened exact exchange; the middle-range hybrid HISS; or plain r²SCAN, whose gap is too narrow. The cell has 224 sites, on r²SCAN's lattice, with one mean-value k-point and smooth cutoffs centred on 510 eV (HSE06 and HISS) and 570 eV (DD-r²SCAN and r²SCAN). Each charge's start came from a search of many sites, shapes and spins in r²SCAN and HSE06, on an earlier build. HSE06 relaxed those starts. To find two states that a downhill path joins, one charge's structure is then given the other charge and relaxed. Each method relaxed both states at those spins, and followed each along the line through the minima, with closed shells kept unpolarised. Lower electronic states were searched for at both minima's structures, and not at the other points. The points take a looser SCF tolerance than the default, which moved a test's energy by under 0.2 meV. Where the carrier leaves its orbital on the defect, the difference of the two curves is extended as a straight line. Levels have Kumagai and Oba's correction (Phys. Rev. B 89, 195205), and count from that method's own band edges. The ions beyond the cell are added, as a second vibration that a point charge displaces, to the relaxation energies, Huang–Rhys factors, light, barriers and cross-sections. Cross-sections follow Alkauskas, Yan and Van de Walle (Phys. Rev. B 90, 075202), on each method's anharmonic curves. All take HSE06's electron–phonon coupling with the bands within 26 meV of the edge, uncorrected for the cell's charge, and a point charge's Sommerfeld factor at HSE06's harmonic mean mass. That analysis is by our own code. There is no spin–orbit coupling, dispersion term, vibrational entropy or narrowing of the gap by vibrations.", "lab_check": {"result": "This kind missed most of the marks that were set before it was compared with measurements. Only its levels passed. The figures are HSE06's, mostly for Si, Ge and GaN, and no gate oxide or silicon nitride was checked.", "levels": "Passed in HSE06 and DD-r²SCAN, and missed in the other two. 55 of 57 were found, and missed by 0.13 eV on average (10% of the gap), and by up to 0.67. DD-r²SCAN's missed by 0.13, HISS's by 0.18 and r²SCAN's by 0.28. Differences within a host missed by 0.14 eV, which is 90% of their mean size, though those over 0.2 eV had the right sign in 93% of pairs. The only three in oxides (Ga₂O₃ and ZnO) were all about 0.4 eV too shallow (34 to 71% of their depth). HSE06's gaps of GaN and AlN are 8% too narrow, and the other hybrids' 5 to 16% too wide. Oxides' gaps may be further off.", "relaxation_energies": "Missed. 20 were too large by 0.17 eV on average (53% of the measured mean), as an offset and not a factor, and the other hybrids' were larger still. In GaN about 0.07 eV of that comes from how the measured ones are defined. Changes within a host were good to 28%, and those over 0.1 eV had the right sign in 96% of pairs. Ten phonon energies were 37% too low, largely as they leave out the ions beyond the cell.", "light": "Missed. All 16 energies were too low, by 0.45 eV on average (17%; DD-r²SCAN's missed by 12% and HISS's by 11%) and by up to 1.3 in ZnO, though changes over 0.2 eV within a host all had the right sign. Ten widths in GaN were within 11% on average, but their order was unreliable.", "cross_sections": "Missed badly. 30 of 44 got a value. The 16 that release under three times their relaxation energy were off by a median factor of 10, and by up to 10⁵. The other 14 were off by a median factor of about 6,000, and by up to 10¹⁰ or more, nearly all too low, as were all 7 at attractive centres.", "barriers": "Missed. The cross-sections' own had a value for only 11, which missed by 0.02 eV on average, or as much as their size. Of the 16 classical barriers on the curves, 8 were under 0.1 eV, and the rest were 0.12 to 2.3 eV. So a high barrier or a small cross-section here doesn't show that the real capture is slow."}, "known_error": "A random sample, of 69 levels of 25 defects, was repeated in HSE06 in a cell about twice as large, at one k-point. In gaps over 2 eV the levels moved by 0.3% of the gap on average, the relaxation energies by 1.5% of their mean and the barriers by 5% of theirs. In narrower gaps those were 1.3%, 7% and 27%, the last mostly in a few cases. Cross-sections typically moved under twofold, but at worst by over 10⁵ (in Ge). By the later, fuller set of those repeats, about one in nine distances between the minima, and one in seven Huang–Rhys factors, moved by 10% or more. Searching 26 crossings in all coordinates changed their barriers by about 20% of their mean, and lowered 5 by over 0.1 eV. In a small cell, VASP's HSE06 repeated 172 sums of the two relaxation energies to 0.3% of their mean in the wider gaps, and to 0.5% in the narrower. In one more it ended in another electronic state, and was 55% higher. A barrier that rests on an extended curve is rough. Searching 61 defects again, with three times the random moves, found a lower state at 7 of their 183 stable charges (4%).", "definitions": "Q is the mass-weighted distance along the straight line from the higher charge's minimum (x = 0) to the lower's (x = 1). A charge's relaxation energy is its energy at the other's structure above its own minimum. Its phonon energy is from the cell's curvature along Q about that minimum, and its Huang–Rhys factor counts the phonons in its relaxation. A barrier on the curves is the least classical energy at which the two states meet, with the carrier at its band's edge. Tunnelling or a crossing off the line can make a real activation energy far lower, and a repulsive centre's field adds to it. Marcus's is (released − λ)²/4λ, for the mean relaxation energy λ, where the two are within twofold. A capture is inverted if it releases more than the final charge's relaxation energy. Light's energies are vertical ones, between the level and that band's edge. They're given where they lie in the gap and both charges keep the carrier on the defect, and don't show that it glows. A width is at half height, for a Gaussian. It takes one vibration along the line for all those in the cell, and so is narrower than they would give wherever soft and stiff ones both take part. A cross-section is for direct capture by many phonons alone, into one final structure, and is the coefficient over √(3kT/m), with the density-of-states mass. It leaves out capture through excited or hydrogen-like states, other vibrations, Auger capture and light, so a real one can be far larger. The carrier is taken to be in its band, though many oxides trap holes by themselves. A host's atom between the sites, with an empty site beside it, has sometimes just swung aside by about 1 Å, with its bonds whole. A small v is a vacancy.", "notes_with_values_in_HSE06_unless_they_name_another_method": ["Some of these results are doubtful; see the notes after them."], "band_gap_eV": {"HSE06": 9.56, "DD-r²SCAN": 11.71, "HISS": 10.84, "r²SCAN": 8.56}, "level_above_valence_band_eV": {"HSE06": 7.35, "DD-r²SCAN": 8.75, "HISS": 8.19, "r²SCAN": 6.7}, "distance_between_the_minima_u½Å": {"HSE06": 2.54, "DD-r²SCAN": 3.15, "HISS": 3.18, "r²SCAN": 3.06}, "longest_move_of_an_atom_Å": {"HSE06": 0.5, "DD-r²SCAN": 0.55, "HISS": 0.54, "r²SCAN": 0.53}, "part_of_each_relaxation_energy_from_ions_beyond_the_cell_eV": 0.35, "states": [{"charge": 0, "net_spin_μB": 1, "structure_in_HSE06": "One F lies 0.56 Å from a 4-fold site of O, with 3 Be at 1.60 to 1.70 Å.", "relaxation_energy_eV": {"HSE06": 2.46, "DD-r²SCAN": 2.57, "HISS": 2.61, "r²SCAN": 2.48}, "phonon_energy_meV": {"HSE06": 58, "DD-r²SCAN": 53, "HISS": 53, "r²SCAN": 52}, "Huang_Rhys_factor": {"HSE06": 39.0, "DD-r²SCAN": 44.0, "HISS": 45.0, "r²SCAN": 43.0}}, {"charge": -1, "net_spin_μB": 0, "structure_in_HSE06": "One F lies 0.80 Å from a 4-fold site of O, with 3 Be at 1.48 to 1.78 Å. Of the host's other atoms, these have drawn together: Be–Be from 2.68 to 2.17 Å, Be–Be from 2.68 to 2.06 Å and Be–Be from 2.68 to 2.17 Å. Of the host's other atoms, these have drawn apart: Be–O from 1.65 to 2.37 Å.", "relaxation_energy_eV": {"HSE06": 2.29, "DD-r²SCAN": 2.35, "HISS": 2.36, "r²SCAN": 2.17}, "phonon_energy_meV": {"HSE06": 69, "DD-r²SCAN": 61, "HISS": 61, "r²SCAN": 61}, "Huang_Rhys_factor": {"HSE06": 31.0, "DD-r²SCAN": 35.0, "HISS": 36.0, "r²SCAN": 32.0}}], "electron_capture": {"reaction": "F_O(0) + e⁻ → F_O(-1)", "centre": "neutral", "energy_released_eV": {"HSE06": 2.21, "DD-r²SCAN": 2.96, "HISS": 2.65, "r²SCAN": 1.86}, "barrier_on_the_curves_eV": {"HSE06": 0.0, "HISS": 0.03, "r²SCAN": 0.03}, "Marcus's_barrier_eV": {"HSE06": 0.0, "DD-r²SCAN": 0.03, "HISS": 0.0, "r²SCAN": 0.02}, "emitted_light_eV": {"DD-r²SCAN": 0.62, "HISS": 0.29}, "absorbed_light_that_frees_the_carrier_eV": {"HSE06": 4.67, "DD-r²SCAN": 5.54, "HISS": 5.26, "r²SCAN": 4.34}, "doubts_on_the_cross_section": "A value over 7.4e-14 cm² passes what s-wave scattering allows at 300 K, so it only shows that the capture is very fast.", "direct_multiphonon_cross_section_at_300_K_cm²": {"HSE06": 1.4e-13, "r²SCAN": 1.4e-13}, "in_HSE06": {"coupling_eV_per_u½Å": 0.13, "coupling_taken_at": "F_O(-1)", "Sommerfeld_factor_at_300_K": 1.0, "coefficient_at_300_K_cm³_per_s": 2.2e-06, "cross_section_cm²": {"150 K": 2.1e-13, "450 K": 1.1e-13}, "its_activation_energy_near_300_K_eV": -0.02}}, "hole_capture": {"reaction": "F_O(-1) + h⁺ → F_O(0)", "centre": "attractive", "energy_released_eV": {"HSE06": 7.35, "DD-r²SCAN": 8.75, "HISS": 8.19, "r²SCAN": 6.7}, "barrier_on_the_curves_eV": {"HSE06": "over 2.5", "DD-r²SCAN": "over 2.5", "HISS": "over 2.5", "r²SCAN": "over 2.5"}, "Marcus's_barrier_eV": {"HSE06": "over 2.5", "DD-r²SCAN": "over 2.5", "HISS": "over 2.5", "r²SCAN": 2.06}, "emitted_light_eV": {"HSE06": 4.89, "DD-r²SCAN": 6.18, "HISS": 5.58, "r²SCAN": 4.22}, "its_width_at_0_K_eV": {"HSE06": 0.93, "DD-r²SCAN": 0.9, "HISS": 0.9, "r²SCAN": 0.89}, "absorbed_light_that_frees_the_carrier_eV": {"DD-r²SCAN": 11.09, "HISS": 10.55}, "doubts_on_the_cross_section": "An attractive centre often captures much faster through its hydrogen-like states.", "direct_multiphonon_cross_section_at_300_K_cm²": {"HSE06": "under 1e-24", "r²SCAN": "under 1e-24"}, "in_HSE06": {"coupling_eV_per_u½Å": 0.013, "coupling_taken_at": "F_O(0)", "Sommerfeld_factor_at_300_K": 22.0}}, "agreement_between_methods": {"the_level_lies": {"in the gap's upper half": "HSE06, DD-r²SCAN, HISS and r²SCAN"}, "the_lower_barrier_on_the_curves_is": {"the electron's": "HSE06, DD-r²SCAN, HISS and r²SCAN"}, "the_electron's_capture_is": {"not inverted": "HSE06 and r²SCAN", "inverted": "DD-r²SCAN and HISS"}, "the_hole's_capture_is": {"inverted": "HSE06, DD-r²SCAN, HISS and r²SCAN"}, "range_of_λ_among_the_hybrids_as_percent_of_its_mean": 5}, "atoms_in_HSE06": {"orbital_that_takes_the_carrier": "By Löwdin's projections at x = 0.4 and one k-point, which can make like atoms differ, it has 36% on Be4 (mostly s), 12% on Be3 (mostly s), 12% on Be5 (mostly p) and 12% on Be2 (mostly s), and 1% on the half of the atoms that is furthest from the defect.", "bonds_and_near_distances_that_change_most_Å_from_0_to_-1": ["Be5–O3 1.712 → 2.370", "Be2–Be5 2.666 → 2.173", "Be3–Be5 2.661 → 2.173", "Be4–Be5 2.550 → 2.065", "Be1–F1 1.597 → 1.484", "O1–Be2 1.646 → 1.733"], "columns": "atom | place at x = 0, in Å from the defect's middle | move to x = 1, in Å | moments at x = 0 and 1, in μB", "nearest_atoms": ["F1 | 0.00 0.00 0.00 | 0.01 0.04 -0.29 | 0.13 0.00", "Be1 | 0.00 -0.40 -1.55 | 0.00 0.02 -0.17 | 0.02 0.00", "Be2 | -1.41 0.36 0.88 | 0.12 -0.11 0.03 | 0.06 0.00", "Be3 | 1.42 0.35 0.88 | -0.11 -0.11 0.02 | 0.06 0.00", "Be4 | 0.01 -2.15 1.00 | 0.00 0.13 0.02 | 0.26 0.00", "O1 | -1.38 1.91 0.32 | 0.02 -0.03 0.01 | 0.00 0.00", "Be5 | 0.01 -0.51 2.96 | 0.00 -0.02 -0.50 | 0.06 0.00", "O2 | 0.00 -2.13 2.62 | 0.00 -0.04 0.02 | 0.08 0.00", "O3 | 0.01 -0.47 4.67 | 0.00 0.00 0.16 | 0.00 0.00"]}, "curves_in_HSE06": {"columns": "x | Q in u½Å | the cell's energy in eV above its own minimum, of F_O(0) | of F_O(-1). Brackets mark a point that the curve leaves out, as one charge's electrons are changing their state there or before it, and a dash one that wasn't obtained.", "points": ["-0.71 | -1.81 | 2.684 | (5.532)", "-0.58 | -1.47 | 1.471 | (4.261)", "-0.42 | -1.08 | 0.662 | 3.335", "-0.26 | -0.66 | 0.210 | 2.681", "0.00 | 0.00 | 0.000 | 1.937", "0.20 | 0.51 | 0.087 | 1.425", "0.40 | 1.02 | 0.323 | 0.923", "0.60 | 1.53 | 0.711 | 0.468", "0.80 | 2.03 | 1.288 | 0.132", "1.00 | 2.54 | 2.110 | 0.000", "1.21 | 3.08 | 3.317 | 0.183", "1.38 | 3.50 | 4.549 | 0.624", "1.55 | 3.95 | 6.139 | 1.422", "1.73 | 4.39 | 8.076 | 2.621"]}, "host_crystal": {"primitive_cell_Å": ["2.6907 0.0000 0.0000", "-1.3454 2.3303 0.0000", "0.0000 0.0000 4.3706"], "supercell_matrix": [[-3, -5, 1], [-5, -3, -1], [4, 1, -2]], "nearest_image_Å": 12.5, "means_over_directions_in_r²SCAN": {"optical_permittivity": 2.96, "static_permittivity": 6.98, "mean_longitudinal_optical_phonon_meV": 137}, "masses_of_one_band_and_valley_in_HSE06": {"electron": {"density_of_states": 0.57, "harmonic_mean": 0.57}, "hole": {"density_of_states": 1.5, "harmonic_mean": 0.88}}}, "notes_on_the_results": {"notes_with_values_in_HSE06_unless_they_name_another_method": ["F_O(0) is never the lowest charge (a negative U), by at least 0.42 eV: +1 and -1 are equal at 7.79 eV from the valence band's edge.", "In DD-r²SCAN and HISS an atom ended over 0.25 Å from its start, so the values are for another structure than HSE06's."]}, "run_times": ["HSE06 relaxation and search for lower electronic states in our DFT code, 3 runs (224 atoms): 18 to 27 s each on one H100.", "HSE06 in our DFT code: both charges' relaxations, the points of both curves, and the searches for lower electronic states (224 atoms): 134 s on one H100.", "HSE06 relaxation of the perfect supercell, and band edges in the primitive cell, in our DFT code (224 atoms): 22 s on one H100.", "HSE06 electron–phonon couplings with the band edges in our DFT code (224 atoms): 109 s on one H100.", "DD-r²SCAN in our DFT code: both charges' relaxations, the points of both curves, and the searches for lower electronic states (224 atoms): 229 s on one H100.", "DD-r²SCAN relaxation of the perfect supercell, and band edges in the primitive cell, in our DFT code (224 atoms): 15 s on one H100.", "HISS in our DFT code: both charges' relaxations, the points of both curves, and the searches for lower electronic states (224 atoms): 192 s on one H100.", "HISS relaxation of the perfect supercell, and band edges in the primitive cell, in our DFT code (224 atoms): 36 s on one H100.", "r²SCAN in our DFT code: both charges' relaxations, the points of both curves, and the searches for lower electronic states (224 atoms): 837 s on 32 vCPUs (AMD EPYC 9755).", "r²SCAN relaxation of the perfect supercell, and band edges in the primitive cell, in our DFT code (224 atoms): 17 s on 32 vCPUs (Intel Xeon 6975P-C)."]}